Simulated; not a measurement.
{"formula": "KBa2IrO4", "space_group": "I4/mmm", "property": "electric field gradients and quadrupole couplings", "method": {"name": "r²SCAN", "program": "dft", "known_error": "These runs use the DFT code's usual PAW data, as the ground state did."}, "notes": ["The gradients are for atoms at rest. Vzz is the tensor's principal value of largest size. A coupling is the size of eQVzz/h, for the isotope's tabulated quadrupole moment Q (Stone, IAEA, INDC(NDS)-0833, 2021).", "Spin–orbit coupling is left out, which can move the gradients at and beside Ir. In our tests it moved some heavy elements' by next to nothing, and Bi's in Bi₂Se₃ by over half.", "The gradient at Ir depends on how its open d shell is filled, which spin–orbit coupling, left out here, can change. In our tests on four salts of Fe with nearly degenerate d orbitals, the splittings were mostly 1.6 to 3 times too large.", "The remaining notes are on the crystal's structure and ground state.", "The magnetic orders were compared without spin–orbit coupling, which is strong on Ir, and can change which is lowest.", "r²SCAN can choose the wrong magnetic order, or give one to a crystal that really has none."], "caution": "The crystal's structure or ground state is in some doubt; see the notes after the results.", "values": {"sites": {"K": {"Vzz_1e21_V_per_m2": 6.22, "asymmetry": 0.02, "isotope": "39K", "quadrupole_coupling_size_MHz": 9.07, "highest_NQR_line_MHz": 4.54}, "Ba": {"Vzz_1e21_V_per_m2": -5.92, "asymmetry": 0.65, "isotope": "137Ba", "quadrupole_coupling_size_MHz": 33.8, "highest_NQR_line_MHz": 18.1}, "Ir": {"Vzz_1e21_V_per_m2": 26.7, "asymmetry": 0.72, "Vzz_axis": "along c", "isotope": "191Ir", "quadrupole_coupling_size_MHz": 526, "highest_NQR_line_MHz": 285}, "O": {"Vzz_1e21_V_per_m2": 7.06, "asymmetry": 0.32, "isotope": "17O", "quadrupole_coupling_size_MHz": 4.37, "highest_NQR_line_MHz": 1.29}}}, "structure": {"cell": {"a": 6.297, "c": 7.185}, "sites": [["K", "2a", 0, 0, 0], ["Ba", "4d", 0, 0.5, 0.25], ["Ir", "2b", 0, 0, 0.5], ["O", "8h", 0.2799, 0.2799, 0]], "relaxed_in": "r²SCAN", "starting_structure": "a calculated one from the Alexandria database"}, "ground_state": {"method": "r²SCAN", "program": "dft", "energy_above_hull_meV_per_atom": 18, "magnetic_order": "antiferromagnetic"}, "notes_on_the_results": {"notes": ["By Löwdin's projections in the DFT code, Ir's d orbitals hold 7.20 electrons, and dxy + dx²−y² − (dxz + dyz)/2 − dz² is −0.99, with z along the axis of Vzz. These counts move charge from anions to cations, so they compare only between sites with like neighbours, and to about 0.03 electron. A positive imbalance makes Vzz more positive, but uneven p orbitals, which aren't counted, often outweigh it.", "The gradient at Ir is less sure than the known error says.", "The gradients are those of the magnetic state, whose order, uneven filling of the orbitals or slight distortion can give a site a gradient or an asymmetry that the structure's symmetry forbids. Where it makes a site's atoms differ, the largest is given. Vzz runs from −3.88 to +7.06 at O. An NQR line leaves out the hyperfine field of that order, which would split it.", "The remaining notes are on the crystal's structure and ground state.", "In its magnetic order, a distortion strains the crystal by up to 1.8% and shifts atoms by up to 0.03 Å, which is averaged out in the structure that is given.", "Without a U, the gap in r²SCAN of a compound with moments on an open d shell can be several times too narrow."]}, "run_times": {"this_property": ["r²SCAN single point with electric field gradients (16 atoms, 144 k-points, spin-polarised): 39 s on 4 vCPUs (Intel Xeon).", "r²SCAN single point (16 atoms, 144 k-points, spin-polarised): 34 s on 16 vCPUs (Intel Xeon).", "Together these used 12 vCPU-minutes."]}}